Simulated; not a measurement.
{"formula": "Ti6SiAs2", "space_group": "P-62m", "property": "surface energy and work function", "of": {"face": "(0 0 0 1)", "terminations": ["Ti3As2, with Ti3Si at 1.81 Å beneath it as cut", "Ti3Si, with Ti3As2 at 1.81 Å beneath it as cut"]}, "method": {"name": "r²SCAN on a slab", "program": "dft", "known_error": "In our r²SCAN tests, work functions were 0.2 eV too low on average and up to 0.7 (37 faces of 16 crystals), and five elements' mean surface energies within 21% of measurement; compounds' are untested."}, "notes": ["The surface stress is rough: in our test on one face of a metal, it went from 0.8 to 1.9 N/m with the mesh and the thickness.", "The cut breaks 22.8 Ti–Ti (2.96 to 2.99 Å), 15.2 Ti–As (2.74 Å) and 7.6 Ti–Si (2.47 Å) bonds per nm², for the two new faces together.", "The slab's two sides differ, so its energy and stress are their means, and any pair of numbers is in the order of the terminations.", "The slab is bare and stoichiometric. A learned potential (PET-OMat) chose its cut and starting positions, from which r²SCAN relaxed it, with its middle held. A reconstruction may have been missed, and no other thickness was tried."], "values": {"mean_surface_energy_J_per_m2": 2.13, "work_function_eV": [3.87, 3.38], "mean_tensile_surface_stress_averaged_over_directions_N_per_m": 1.5, "outer_atoms_move_out_from_slab_middle_A": [{"Ti": 0.0, "As": -0.04}, {"Ti": -0.24, "Si": 0.15}]}, "structure": {"cell": {"a": 6.756, "c": 3.614}, "sites": [["Ti", "3f", 0.4035, 0, 0], ["Ti", "3g", 0.751, 0, 0.5], ["Si", "1a", 0, 0, 0], ["As", "2d", "1/3", "2/3", 0.5]], "relaxed_in": "r²SCAN", "starting_structure": "a guess, made by putting other elements into another crystal's structure, and relaxing or resizing it with learned potentials", "slab": {"atoms": 27, "thickness_A": 10.8, "surface_cell": {"a": 6.76, "b": 6.76, "gamma": 120.0}}}, "ground_state": {"method": "r²SCAN", "program": "dft", "energy_above_hull_meV_per_atom": 0, "magnetic_order": "none"}, "run_times": {"this_property": ["The learned potential PET-OMat, first guess at the structure, which DFT may not use (9 atoms): 13 s on 4 vCPUs (Intel Xeon).", "The learned potential PET-OMat, screening and relaxations of candidate slabs, 3 runs (at most 112 atoms): from 22 s (1 face) to 4.0 min (10 faces) on 16 vCPUs (AMD EPYC), summing to 6.0 min.", "r²SCAN relaxation in a fixed cell, 3 runs (cell with vacuum, 5 steps): from 51 s (27 atoms, 36 k-points) to 2.2 min (36 atoms, 40 k-points) on 16 vCPUs (Intel Xeon), summing to 4.4 min.", "r²SCAN single point, 3 runs (cell with vacuum): from 35 s (27 atoms, 64 k-points) to 75 s (27 atoms, 120 k-points) on 16 vCPUs (Intel Xeon), summing to 2.6 min.", "r²SCAN single point, 3 runs (9 atoms): from 27 s (1,152 k-points) to 1.8 min (1,440 k-points) on 4 vCPUs (Intel Xeon), summing to 3.3 min.", "Together these used 3.7 vCPU-hours.", "These runs were for 3 cuts of its faces together."]}}